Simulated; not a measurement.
{"formula": "TlNpMoO6", "space_group": "P-31c", "property": "relaxed structure and formation energy", "method": {"name": "r²SCAN+U (U = 1 eV on Np and 2.7 eV on Mo)", "program": "dft", "known_error": "On 18 oxides and halides of Np and Pu in our tests, each left out of the fit of its elements' energies, it missed measured formation enthalpies by 0.04 eV per atom on average, but, partly against estimated enthalpies, it put some halides 0.05 to 0.27 too low."}, "notes": ["A learned potential took the relaxation's first steps, and DFT finished it. No distortion of lower symmetry was looked for, except any that an order of spins or orbitals brings, so the crystal may be unstable against one.", "The values with spin–orbit coupling rest on a further run, with no atom moved and the spins started along c. All the others leave it out.", "The hull is built from a list of measured and predicted phases of these elements, in the same method. Most of those were relaxed by a learned potential and then loosely by DFT, which in a few left the potential's cell as it was.", "The energies of the metals with a U, and of O₂, F₂ and Cl₂, each have a shift that is fitted to measured formation enthalpies.", "The formation energy is relative to hcp Tl, Np's fitted energy, Mo's fitted energy and O₂'s fitted energy.", "Our list of phases has no other structure of this formula, so none was compared.", "The moments on neptunium are the spins alone, without the orbital moment, which opposes the spin and is usually as large or larger. The real moments on neptunium, and their order, may be quite different, or they may vanish.", "Neptunium has no stable isotope, so this crystal is radioactive.", "The formation energy isn't corrected for spin–orbit coupling.", "The gap in r²SCAN+U may be too narrow, but a U on Mo or W can also open a gap in a crystal that is really a metal.", "r²SCAN+U can choose the wrong magnetic order, or give one to a crystal that really has none."], "caution": "Some of these results are doubtful; see the notes after them.", "values": {"formation_energy_eV_per_atom": -2.161, "energy_above_hull_meV_per_atom": 153, "band_gap_eV": 0.76, "gap_is_direct": false, "least_direct_gap_eV": 1.04, "density_g_per_cm3": 6.74, "volume_Å3_per_atom": 17.35, "magnetic_order": "ferromagnetic", "kind_of_order_is_decided_in_this_method": false, "net_moment_μB_per_formula_unit": 2.0, "band_gap_with_spin_orbit_eV": 0.75, "dimensions_of_bonding": 3, "is_polar": false, "nearest_neighbours_Å": {"Mo–O": 1.96, "Np–O": 2.08, "Tl–O": 2.84}, "neighbours": {"Tl": "6 O at 2.84 Å [TlO₆ octahedron, angles 79 to 101°]", "Np": "6 O at 2.08 Å [NpO₆ octahedron, angles 74 to 96°]", "Mo": "6 O at 1.96 Å [MoO₆ octahedron, angles 79 to 96°]", "O": "1 Mo at 1.96 Å, 1 Np at 2.08 Å and 1 Tl at 2.84 Å"}, "shortest_distances_of_other_pairs_Å": {"Np–Mo": 3.17}, "lowest_mixture_of_other_formulas": [{"formula": "Tl2Mo2O7", "space_group": "P-1", "share_of_atoms": 0.611, "formation_energy_eV_per_atom": -1.73, "structure_is_by_analogy": true}, {"formula": "Np2O5", "space_group": "C2/c", "share_of_atoms": 0.389, "formation_energy_eV_per_atom": -3.232, "structure_is_from": "the Materials Project"}], "energy_above_that_mixture_meV_per_atom": 153}, "structure": {"cell": {"a": 5.489, "c": 11.968}, "sites": [["Tl", "2b", 0, 0, 0], ["Np", "2c", "1/3", "2/3", 0.25], ["Mo", "2d", "2/3", "1/3", 0.25], ["O", "12i", 0.015, 0.3898, 0.6603]], "relaxed_in": "r²SCAN+U (U = 1 eV on Np and 2.7 eV on Mo)", "before_relaxation": {"source": "a calculated one from the Alexandria database", "space_group": "P-31c", "cell": {"a": 5.545, "c": 12.263}, "sites": [["Tl", "2b", 0, 0, 0], ["Np", "2c", "1/3", "2/3", 0.25], ["Mo", "2d", "2/3", "1/3", 0.25], ["O", "12i", 0.0102, 0.385, 0.6619]]}}, "notes_on_the_results": {"notes": ["Through its 6 O, Tl shares corners with 6 Np and 6 Mo. Through its 6 O, Np shares edges with 3 Mo, and corners with 6 Tl. Through its 6 O, Mo shares edges with 3 Np, and corners with 6 Tl.", "The magnetic order is undecided, since the lowest states are too close to rank with confidence.", "The gap depends on the order: in r²SCAN+U and on the same k-points, another state, with opposed spins and no net moment, has a gap that is 0.12 eV wider.", "Occupations of the f and d shells' natural orbitals, out of 1 for each spin, with U = 2.7 eV on Mo and 1 eV on Np: Np, majority 1.00, 0.44 × 2, 0.39, 0.13 × 3 and minority 0.27, 0.21 × 2, 0.11, 0.10 × 2, 0.02; Mo, majority 0.87, 0.40 × 2, 0.34 × 2 and minority 0.38 × 2, 0.30 × 2, 0.22. These 5f orbitals are found without spin–orbit coupling, which would mix them, so the real states are combinations of them.", "The electrons with a U may settle in several states, and this is the lowest that a search found in this cell.", "The band gap is indirect, from Γ to a point near k = (0.33, 0.33, 0.47). Both edges of the gap belong to the majority spin. The least direct gap within one spin lies at Γ. Here k is in the reciprocal axes of the conventional cell.", "Spin–orbit coupling changes the gap by at most a third, and on average narrows the direct gaps by under a third of the least one, so the bands are taken not to be inverted by it."]}, "run_times": {"relaxation_and_ground_state": ["The learned potential PET-OMat, first guess at the structure, which DFT may not use (18 atoms): 8 s on 4 vCPUs (Intel Xeon).", "r²SCAN+U single point, 12 runs (18 atoms): from 22 s (75 k-points, light settings) to 84 s (75 k-points, spin-polarised, light settings) on 4 vCPUs (Intel Xeon), summing to 10 min.", "r²SCAN+U single point, 12 runs (spin-polarised): from 15 s (18 atoms, 108 k-points, light settings) to 4.4 min (72 atoms, 24 k-points, light settings) on 16 vCPUs (Intel Xeon), summing to 13 min.", "r²SCAN+U search for the lowest filling of the orbitals, 2 runs (18 atoms, 12 k-points, spin-polarised, light settings): 13 s to 4.7 min each on 4 vCPUs (Intel Xeon).", "r²SCAN+U relaxation, 7 runs (18 atoms): from 53 s (75 k-points, 8 steps) to 2.3 min (150 k-points, spin-polarised, 2 steps) on 16 vCPUs (Intel Xeon), summing to 12 min.", "r²SCAN+U single point with band energies, 4 runs (18 atoms, spin-polarised): from 36 s (48 k-points, bands at 14 k-points) to 57 s (150 k-points, bands at 24 k-points) on 16 vCPUs (Intel Xeon), summing to 3.1 min.", "r²SCAN+U+SOC single point with band energies, 2 runs (18 atoms, 48 k-points): 1.8 min (bands at 14 k-points) and 4.1 min (with a search for the band edges over many further k-points) on 16 vCPUs (Intel Xeon).", "Together these used 10 vCPU-hours."]}}